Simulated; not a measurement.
{"formula": "ScVNi2Sn2", "space_group": "Pmn2_1", "property": "Bader charges", "method": {"name": "r²SCAN, with Bader's analysis of the density", "program": "our DFT code", "known_error": "In our tests on over 100 crystals, our DFT code's and VASP's mean charges of an element differed by 0.01 e in the median, and by about 0.3 e at most, in perchlorates, where our DFT code's match a calculation with all the electrons."}, "notes": ["Sites are numbered by element in the order of the structure's list, and are given only where an element's atoms differ by 0.05 e or more.", "A Bader charge is not an oxidation state: in a salt it's usually smaller, and in an alloy it also counts how the atoms share the space.", "Our own script averages the atoms' charges, and gives any maximum of the density on a bond between two like atoms of a non-metal or metalloid to those atoms.", "The values leave out spin–orbit coupling.", "The remaining notes are on the crystal's structure and ground state.", "In an intermetallic compound, boride, carbide or silicide of a transition metal, the gap in r²SCAN can be too wide as well as too narrow."], "values": {"mean_charges_e": {"Sc": 1.53, "V": 1.08, "Ni": -1.06, "Sn": -0.24}, "charges_of_unlike_sites_e": {"Ni1": -1.01, "Ni2": -1.11, "Sn1": -0.35, "Sn2": -0.14}, "mean_basin_volumes_Å3": {"Sc": 11.2, "V": 12.0, "Ni": 17.1, "Sn": 23.9}}, "structure": {"cell": {"a": 4.204, "b": 8.392, "c": 5.965}, "sites": [["Sc", "2a", 0, 0.1224, 0], ["V", "2a", 0, 0.6257, 0.0203], ["Ni", "2a", 0, 0.3881, 0.2725], ["Ni", "2a", 0, 0.8558, 0.2431], ["Sn", "2a", 0, 0.1304, 0.4968], ["Sn", "2a", 0, 0.6214, 0.5264]], "relaxed_in": "r²SCAN", "starting_structure": "a calculated one from the Open Quantum Materials Database"}, "ground_state": {"method": "r²SCAN", "program": "our DFT code", "energy_above_hull_meV_per_atom": 0, "magnetic_order": "none"}, "run_times": {"this_property": ["Our DFT code, r²SCAN single point with Bader charges (12 atoms, 200 k-points): 69 s on 4 vCPUs (AMD EPYC)."]}}